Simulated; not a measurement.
{"formula": "Cs2PdBr4", "space_group": "P4/mmm", "property": "effective masses", "method": {"name": "r²SCAN+rVV10 without spin–orbit coupling or phonons, as the bare bands' conductivity masses, averaged over each edge's carriers at 300 K", "program": "The DFT code and BoltzTraP2 26.3.1", "known_error": "We have no test on bands as narrow as its holes', whose masses depend strongly on the functional, and whose real carriers often hop as small polarons, while in our tests the electrons' masses of 12 semiconductors were 8% off HSE06's."}, "notes": ["A carrier's mass is the harmonic mean over directions.", "The distance to the next band is the least at one k-point, among the states within 0.1 eV of the edge.", "Spin–orbit coupling splits a degenerate valence top, and can make the holes' density-of-states mass lighter.", "The remaining notes are on the crystal's structure and ground state.", "In our tests on compounds of Rh, Ir, Pd, Pt or Au with oxygen or a halogen, the gap in r²SCAN+rVV10 was typically 30 to 50% narrower than HSE06's, which may itself be too wide."], "values": {"electron_mass_mₑ": 1.1, "electron_masses_by_direction_mₑ": {"in the ab plane": 0.74, "along c": 30}, "electron_density_of_states_mass_mₑ": 2.0, "effective_density_of_conduction_states_at_300_K_per_cm3": 7.3e+19, "conduction_bottom_at": "M", "distance_to_the_next_conduction_band_eV": 3.59, "hole_mass_mₑ": 9.0, "hole_masses_by_direction_mₑ": {"in the ab plane": 16, "along c": 4.8}, "hole_density_of_states_mass_mₑ": 9.8, "effective_density_of_valence_states_at_300_K_per_cm3": 7.7e+20, "valence_top_at": "M", "distance_to_the_next_valence_band_eV": 0.0}, "structure": {"cell": {"a": 7.694, "c": 4.813}, "sites": [["Cs", "2e", 0, 0.5, 0.5], ["Pd", "1a", 0, 0, 0], ["Br", "4j", 0.2261, 0.2261, 0]], "relaxed_in": "r²SCAN+rVV10", "starting_structure": "a calculated one, made by putting other elements into a structure from the Materials Project or the Crystallography Open Database and relaxing it with the learned potential PET-OMat"}, "ground_state": {"method": "r²SCAN+rVV10", "program": "dft", "energy_above_hull_meV_per_atom": 21, "magnetic_order": "none"}, "notes_on_the_results": {"notes": ["Two bands meet at the valence top, to within 5 meV."]}, "run_times": {"this_property": ["r²SCAN+rVV10 single point with band energies (7 atoms, 45 k-points, bands at 30 k-points): 13 s on 4 vCPUs (Intel Xeon).", "r²SCAN+rVV10 single point with band energies, 4 runs (7 atoms, 45 k-points): from 9 s (bands at 145 k-points) to 19 s (bands at 320 k-points) on 16 vCPUs (Intel Xeon), summing to 49 s.", "BoltzTraP2, band interpolation and Boltzmann transport (7 atoms, 6 bands, 299 irreducible k-points): 3 s on 4 vCPUs (AMD EPYC).", "Together these used 14 vCPU-minutes."]}}